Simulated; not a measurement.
{"material": "amorphous Si₃₄Se₆₆", "nominal_atomic_percent": {"Se": 66.0, "Si": 34.0}, "how_its_cells_were_made": "A learned potential (a NEP) cooled 6 melts of about 100 atoms (starting temperature 1200 K) at 0.7 K/ps, under 0.3 GPa, and another, PET-MAD, annealed them. VASP, in r²SCAN+rVV10 without spin, then relaxed each glass's atoms and volume at 0 K. The melts were cooled under a load, which was chosen to bring six trial glasses near their measured densities. So fast a quench leaves more disorder than a real glass has, and the composition may really crystallise or unmix.", "cells": 6, "density": {"method": "The volume that VASP's r²SCAN+rVV10 gave after the learned potential's quench.", "known_error": "It was about 4% under the measured density in 32 chalcogenide glasses and films.", "g_per_cm3": 3.23}, "thermal_conductivity": {"method": "Calculated by the harmonic theory of Allen and Feldman, in r²SCAN+rVV10 without spin, by our plane-wave PAW DFT code. That relaxed each cell's atoms again at its volume, to 0.003 eV/Å, and found its force constants by perturbation theory, at 300 eV and Γ. They were interpolated to 4×4×4 wavevectors, with the long-ranged forces of the Born charges. A mode's diffusivity sums its couplings to the others by the heat flux, and we gave that sum's delta function a Gaussian's standard deviation of 0.5 to 0.51 meV, which is four spacings of the lower half of the modes. The modes have Bose–Einstein statistics, and the structure is frozen at every temperature. Anharmonicity, the long free paths of sound waves, any electrons' heat and a film's interfaces are left out.", "known_error": "It usually reads low, and it failed its check on changes. For about 35 chalcogenide glasses and films at room temperature, it gave a median of about 0.75 of the measured value, and 0.6 to 1.15 for eight in ten. Most bulk selenides read about 0.7, as did Ge₂Sb₂Te₅, the best-measured film, while one laboratory's films and two Te-rich glasses mostly read high. It followed the changes among bulk Ge–Ga–Se glasses, but among like tellurides it did worse than assuming none. Other temperatures are unchecked, and many such glasses soften or crystallise below 600 K.", "numerical_tests": "In tests on about ten chalcogenide cells, another k-point moved the value at 300 K by up to 4%, and the recommended 500 eV by about 1% at most. Leaving out the Born charges' forces lowered it by 2 to 6%. VASP's force constants, with our own sum, gave 7% more in one cell. Twice the atoms moved GeSe₂'s by −1 ± 3%.", "cautions": ["Some of these results are doubtful; see the notes after them."], "at_300_k_w_per_m_k": 0.172, "its_standard_error_over_the_cells": 0.006, "by_cell_at_300_k_w_per_m_k": {"1": 0.163, "2": 0.175, "3": 0.181, "4": 0.17, "5": 0.193, "6": 0.151}, "thermal_diffusivity_at_300_k_mm2_per_s": 0.149, "by_temperature_w_per_m_k": {"100 K": 0.131, "150 K": 0.149, "200 K": 0.16, "250 K": 0.167, "300 K": 0.172, "400 K": 0.178, "500 K": 0.18, "600 K": 0.182}, "notes_on_the_results": {"cautions": ["In cell 1, some interpolated modes away from Γ are imaginary, and are left out."]}}, "minimum_thermal_conductivity": {"method": "Cahill and Pohl's formula, for comparison, with the speeds of sound from Voigt's averages of VASP's r²SCAN+rVV10 elastic constants. For those a learned potential proposed how the ions follow a strain.", "known_error": "It reads high. For about 35 chalcogenides, the value at 300 K was a median 1.3 times the measured one, and 1.1 to 2.1 for eight in ten. Such cells' Young's moduli average about 14% under the measured ones, so the speeds are probably a little low.", "longitudinal_and_transverse_speeds_km_per_s": [2.23, 1.25], "at_300_k_w_per_m_k": 0.26, "at_high_temperature_w_per_m_k": 0.26}, "thermodynamics": {"method": "Our harmonic sums over the same r²SCAN+rVV10 modes of our DFT code, at constant volume.", "known_error": "They weren't checked against measurements. They leave out anharmonicity, expansion, the glass transition and the configurational entropy.", "heat_capacity_j_per_g_k": {"100 K": 0.224, "150 K": 0.281, "200 K": 0.318, "250 K": 0.342, "300 K": 0.358, "400 K": 0.376, "500 K": 0.386, "600 K": 0.391}, "vibrational_entropy_at_300_k_j_per_k_and_mole_of_atoms": 34.3, "zero_point_energy_mev_per_atom": 40.1}, "vibrations": {"method": "Our sums over the same harmonic r²SCAN+rVV10 modes and Allen–Feldman diffusivities of our DFT code, with the cells pooled. A participation ratio is 1 where all atoms share a mode's energy equally.", "known_error": "They weren't checked against measurements. In four cells of various glasses, VASP's wavenumbers agreed within about 5 cm⁻¹ (root mean square). So small a cell describes the lowest band poorly, and overstates a localised mode's participation ratio.", "columns": ["per cent of the modes", "their mean diffusivity in mm²/s", "per cent of the conductivity at 300 K", "their mean participation ratio at Γ", "per cent of the infrared intensity at Γ, by the Born charges of every cell"], "by_wavenumber_per_cm": {"0 to 50": [11.9, 0.343, 31.0, 0.36, 0.1], "50 to 100": [19.3, 0.189, 27.4, 0.37, 0.5], "100 to 150": [17.8, 0.139, 18.2, 0.39, 1.1], "150 to 200": [7.0, 0.084, 4.2, 0.26, 0.5], "200 to 250": [9.6, 0.025, 1.7, 0.15, 1.5], "250 to 300": [1.7, 0.008, 0.1, 0.05, 3.1], "300 to 350": [4.2, 0.017, 0.4, 0.06, 12.3], "350 to 400": [7.9, 0.133, 6.1, 0.15, 52.1], "400 to 450": [8.2, 0.147, 6.5, 0.17, 16.0], "450 to 500": [10.3, 0.08, 4.2, 0.17, 11.5], "500 to 550": [2.0, 0.015, 0.1, 0.05, 1.5]}}, "dielectric_response": {"method": "Perturbation theory in r²SCAN+rVV10 by our DFT code, on one shifted k-point, with the ions' part from the harmonic modes at Γ. One soft mode can dominate that part in a cell, so these are medians over every cell.", "known_error": "These weren't checked against measurements, and defect levels in a quenched cell's gap can inflate them. In 99 chalcogenide cells the electronic constant was a median 6% above that of a method in VASP, and the static one 9%.", "electronic_dielectric_constant": 4.57, "static_dielectric_constant": 6.02, "mean_born_charges_e": {"Se": -1.09, "Si": 2.12}}, "run_times": ["r²SCAN+rVV10 relaxation, perturbation theory with a field and Allen–Feldman sums in our DFT code, 6 runs (100 atoms): 798 to 1,041 s each on 16 vCPUs (AMD EPYC)."]}